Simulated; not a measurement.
{"series": "Core levels after adsorption of EtOH on Ru(0001)", "what_changes": "how the surface is ended", "about": "These values are gathered from the members' own records, and the series may have further members that aren't given here. A pair of members is compared in the methods that have both. The methods disagree on it if two put it in opposite orders, each by more than any stated margin, and it's otherwise too close to tell if one is within that margin. Signs are counted likewise. A percentage is null where the mean size is within the margin. Agreement between methods doesn't show that they're right.", "quantities": [{"quantity": "O 1s binding energy from the Fermi level, in eV", "methods_and_checks": ["Plane-wave PAW DFT in VASP 6.6.1, as the difference of total energies with and without a core hole, corrected on a surface for the hole's periodic images. Each functional takes the same structure, which r²SCAN+rVV10 in our DFT code relaxed, mostly from a learned potential's proposal. Each element's binding energies are tied to one measured line, so the functionals' agreement on their size shows little, and it's their changes between members that test them. The runs have a frozen core, and on our test molecules r²SCAN's 2p shifts of Al, Si, P and S were on average 6 to 7% larger than all-electron PySCF's, by up to 0.6 eV, and some metals' were off by as large a share or more. A small shift whose initial- and final-state parts nearly cancel can be off by a larger one. A member with unlike atoms of an element gives the sort that its note names. Unless the quantity names an element, that atom can be of another element from one member to the next, as the one that binds comes first. Outside metals each face has its own zero, its vacuum level, so a change of binding energy between faces includes that of their potentials, and spectra wouldn't show it as it stands. Members can differ in their site and coverage, and their own records have the known errors."], "members": [{"member": "bare Ru(0001)", "note": "1s of O in EtOH, bonded to H and C, and to Ru of the surface", "r²SCAN": 532.88, "RPBE": 532.85, "PBEsol": 532.86}, {"member": "Ru(0001), with a quarter layer of O in hcp hollows (2×2)", "note": "1s of O in EtOH, bonded to H and C, and to Ru of the surface", "r²SCAN": 533.07, "RPBE": 533.07, "PBEsol": 533.07}], "agreement": {"margin": 0.1, "all methods": {"on_each_member's_sign": {"agree": 2, "disagree": 0}, "on_each_pair's_order": {"agree": 1, "disagree": 0}}, "RPBE against r²SCAN": {"on_each_member's_sign": {"agree": 2, "disagree": 0}, "on_each_pair's_order": {"agree": 1, "disagree": 0}, "mean_difference": -0.015, "mean_absolute_difference_as_percent_of_the_mean_size": 0.0, "mean_absolute_difference_in_changes_between_members_as_percent_of_their_mean_size": 15.8}, "PBEsol against r²SCAN": {"on_each_member's_sign": {"agree": 2, "disagree": 0}, "on_each_pair's_order": {"agree": 1, "disagree": 0}, "mean_difference": -0.01, "mean_absolute_difference_as_percent_of_the_mean_size": 0.0, "mean_absolute_difference_in_changes_between_members_as_percent_of_their_mean_size": 10.5}}}, {"quantity": "shift from free EtOH's O bonded to H and C, in eV", "methods_and_checks": ["Plane-wave PAW DFT in VASP 6.6.1, as the difference of total energies with and without a core hole, corrected on a surface for the hole's periodic images. Each functional takes the same structure, which r²SCAN+rVV10 in our DFT code relaxed, mostly from a learned potential's proposal. Each element's binding energies are tied to one measured line, so the functionals' agreement on their size shows little, and it's their changes between members that test them. The runs have a frozen core, and on our test molecules r²SCAN's 2p shifts of Al, Si, P and S were on average 6 to 7% larger than all-electron PySCF's, by up to 0.6 eV, and some metals' were off by as large a share or more. A small shift whose initial- and final-state parts nearly cancel can be off by a larger one. A member with unlike atoms of an element gives the sort that its note names. Unless the quantity names an element, that atom can be of another element from one member to the next, as the one that binds comes first. Outside metals each face has its own zero, its vacuum level, so a change of binding energy between faces includes that of their potentials, and spectra wouldn't show it as it stands. Members can differ in their site and coverage, and their own records have the known errors."], "members": [{"member": "bare Ru(0001)", "note": "1s of O in EtOH, bonded to H and C, and to Ru of the surface; counted from free EtOH's O bonded to H and C", "r²SCAN": -0.83, "RPBE": -1.02, "PBEsol": -0.8}, {"member": "Ru(0001), with a quarter layer of O in hcp hollows (2×2)", "note": "1s of O in EtOH, bonded to H and C, and to Ru of the surface; counted from free EtOH's O bonded to H and C", "r²SCAN": -0.48, "RPBE": -0.64, "PBEsol": -0.46}], "agreement": {"margin": 0.1, "all methods": {"on_each_member's_sign": {"agree": 2, "disagree": 0}, "on_each_pair's_order": {"agree": 1, "disagree": 0}}, "RPBE against r²SCAN": {"on_each_member's_sign": {"agree": 2, "disagree": 0}, "on_each_pair's_order": {"agree": 1, "disagree": 0}, "mean_difference": -0.175, "mean_absolute_difference_as_percent_of_the_mean_size": 26.7, "mean_absolute_difference_in_changes_between_members_as_percent_of_their_mean_size": 8.6}, "PBEsol against r²SCAN": {"on_each_member's_sign": {"agree": 2, "disagree": 0}, "on_each_pair's_order": {"agree": 1, "disagree": 0}, "mean_difference": 0.025, "mean_absolute_difference_as_percent_of_the_mean_size": 3.8, "mean_absolute_difference_in_changes_between_members_as_percent_of_their_mean_size": 2.9}}}, {"quantity": "C 1s binding energy from the Fermi level, in eV", "methods_and_checks": ["Plane-wave PAW DFT in VASP 6.6.1, as the difference of total energies with and without a core hole, corrected on a surface for the hole's periodic images. Each functional takes the same structure, which r²SCAN+rVV10 in our DFT code relaxed, mostly from a learned potential's proposal. Each element's binding energies are tied to one measured line, so the functionals' agreement on their size shows little, and it's their changes between members that test them. The runs have a frozen core, and on our test molecules r²SCAN's 2p shifts of Al, Si, P and S were on average 6 to 7% larger than all-electron PySCF's, by up to 0.6 eV, and some metals' were off by as large a share or more. A small shift whose initial- and final-state parts nearly cancel can be off by a larger one. A member with unlike atoms of an element gives the sort that its note names. Unless the quantity names an element, that atom can be of another element from one member to the next, as the one that binds comes first. Outside metals each face has its own zero, its vacuum level, so a change of binding energy between faces includes that of their potentials, and spectra wouldn't show it as it stands. Members can differ in their site and coverage, and their own records have the known errors."], "members": [{"member": "bare Ru(0001)", "note": "1s of C in EtOH, bonded to 2 H, O and C", "r²SCAN": 286.34, "RPBE": 286.26, "PBEsol": 286.18}, {"member": "Ru(0001), with a quarter layer of O in hcp hollows (2×2)", "note": "1s of C in EtOH, bonded to 2 H, O and C", "r²SCAN": 286.43, "RPBE": 286.4, "PBEsol": 286.32}], "agreement": {"margin": 0.1, "all methods": {"on_each_member's_sign": {"agree": 2, "disagree": 0}, "on_each_pair's_order": {"agree": 0, "disagree": 0, "too_close_to_tell": 1}}, "RPBE against r²SCAN": {"on_each_member's_sign": {"agree": 2, "disagree": 0}, "on_each_pair's_order": {"agree": 0, "disagree": 0, "too_close_to_tell": 1}, "mean_difference": -0.055, "mean_absolute_difference_as_percent_of_the_mean_size": 0.0, "mean_absolute_difference_in_changes_between_members_as_percent_of_their_mean_size": null}, "PBEsol against r²SCAN": {"on_each_member's_sign": {"agree": 2, "disagree": 0}, "on_each_pair's_order": {"agree": 0, "disagree": 0, "too_close_to_tell": 1}, "mean_difference": -0.135, "mean_absolute_difference_as_percent_of_the_mean_size": 0.0, "mean_absolute_difference_in_changes_between_members_as_percent_of_their_mean_size": null}}}, {"quantity": "shift from free EtOH's C bonded to 2 H, O and C, in eV", "methods_and_checks": ["Plane-wave PAW DFT in VASP 6.6.1, as the difference of total energies with and without a core hole, corrected on a surface for the hole's periodic images. Each functional takes the same structure, which r²SCAN+rVV10 in our DFT code relaxed, mostly from a learned potential's proposal. Each element's binding energies are tied to one measured line, so the functionals' agreement on their size shows little, and it's their changes between members that test them. The runs have a frozen core, and on our test molecules r²SCAN's 2p shifts of Al, Si, P and S were on average 6 to 7% larger than all-electron PySCF's, by up to 0.6 eV, and some metals' were off by as large a share or more. A small shift whose initial- and final-state parts nearly cancel can be off by a larger one. A member with unlike atoms of an element gives the sort that its note names. Unless the quantity names an element, that atom can be of another element from one member to the next, as the one that binds comes first. Outside metals each face has its own zero, its vacuum level, so a change of binding energy between faces includes that of their potentials, and spectra wouldn't show it as it stands. Members can differ in their site and coverage, and their own records have the known errors."], "members": [{"member": "bare Ru(0001)", "note": "1s of C in EtOH, bonded to 2 H, O and C; counted from free EtOH's C bonded to 2 H, O and C", "r²SCAN": -0.95, "RPBE": -1.13, "PBEsol": -1.0}, {"member": "Ru(0001), with a quarter layer of O in hcp hollows (2×2)", "note": "1s of C in EtOH, bonded to 2 H, O and C; counted from free EtOH's C bonded to 2 H, O and C", "r²SCAN": -0.7, "RPBE": -0.84, "PBEsol": -0.74}], "agreement": {"margin": 0.1, "all methods": {"on_each_member's_sign": {"agree": 2, "disagree": 0}, "on_each_pair's_order": {"agree": 1, "disagree": 0}}, "RPBE against r²SCAN": {"on_each_member's_sign": {"agree": 2, "disagree": 0}, "on_each_pair's_order": {"agree": 1, "disagree": 0}, "mean_difference": -0.16, "mean_absolute_difference_as_percent_of_the_mean_size": 19.4, "mean_absolute_difference_in_changes_between_members_as_percent_of_their_mean_size": 16.0}, "PBEsol against r²SCAN": {"on_each_member's_sign": {"agree": 2, "disagree": 0}, "on_each_pair's_order": {"agree": 1, "disagree": 0}, "mean_difference": -0.045, "mean_absolute_difference_as_percent_of_the_mean_size": 5.5, "mean_absolute_difference_in_changes_between_members_as_percent_of_their_mean_size": 4.0}}}, {"quantity": "shift from free EtOH's C bonded to 3 H and C, in eV", "methods_and_checks": ["Plane-wave PAW DFT in VASP 6.6.1, as the difference of total energies with and without a core hole, corrected on a surface for the hole's periodic images. Each functional takes the same structure, which r²SCAN+rVV10 in our DFT code relaxed, mostly from a learned potential's proposal. Each element's binding energies are tied to one measured line, so the functionals' agreement on their size shows little, and it's their changes between members that test them. The runs have a frozen core, and on our test molecules r²SCAN's 2p shifts of Al, Si, P and S were on average 6 to 7% larger than all-electron PySCF's, by up to 0.6 eV, and some metals' were off by as large a share or more. A small shift whose initial- and final-state parts nearly cancel can be off by a larger one. A member with unlike atoms of an element gives the sort that its note names. Unless the quantity names an element, that atom can be of another element from one member to the next, as the one that binds comes first. Outside metals each face has its own zero, its vacuum level, so a change of binding energy between faces includes that of their potentials, and spectra wouldn't show it as it stands. Members can differ in their site and coverage, and their own records have the known errors."], "members": [{"member": "bare Ru(0001)", "note": "1s of C in EtOH, bonded to 3 H and C; counted from free EtOH's C bonded to 3 H and C", "r²SCAN": -1.02, "RPBE": -1.17, "PBEsol": -1.06}, {"member": "Ru(0001), with a quarter layer of O in hcp hollows (2×2)", "note": "1s of C in EtOH, bonded to 3 H and C; counted from free EtOH's C bonded to 3 H and C; its own record has a doubt. With a hole in every cell the work function is under 2 eV, so the species probably draws too many electrons.", "r²SCAN": -0.48, "RPBE": -0.54, "PBEsol": -0.49}], "agreement": {"margin": 0.1, "all methods": {"on_each_member's_sign": {"agree": 2, "disagree": 0}, "on_each_pair's_order": {"agree": 1, "disagree": 0}}, "RPBE against r²SCAN": {"on_each_member's_sign": {"agree": 2, "disagree": 0}, "on_each_pair's_order": {"agree": 1, "disagree": 0}, "mean_difference": -0.105, "mean_absolute_difference_as_percent_of_the_mean_size": 14.0, "mean_absolute_difference_in_changes_between_members_as_percent_of_their_mean_size": 16.7}, "PBEsol against r²SCAN": {"on_each_member's_sign": {"agree": 2, "disagree": 0}, "on_each_pair's_order": {"agree": 1, "disagree": 0}, "mean_difference": -0.025, "mean_absolute_difference_as_percent_of_the_mean_size": 3.3, "mean_absolute_difference_in_changes_between_members_as_percent_of_their_mean_size": 5.6}}}, {"quantity": "shift from the substrate's own line, of a surface atom that the species has changed, in eV", "methods_and_checks": ["Plane-wave PAW DFT in VASP 6.6.1, as the difference of total energies with and without a core hole, corrected on a surface for the hole's periodic images. Each functional takes the same structure, which r²SCAN+rVV10 in our DFT code relaxed, mostly from a learned potential's proposal. Each element's binding energies are tied to one measured line, so the functionals' agreement on their size shows little, and it's their changes between members that test them. The runs have a frozen core, and on our test molecules r²SCAN's 2p shifts of Al, Si, P and S were on average 6 to 7% larger than all-electron PySCF's, by up to 0.6 eV, and some metals' were off by as large a share or more. A small shift whose initial- and final-state parts nearly cancel can be off by a larger one. A member with unlike atoms of an element gives the sort that its note names. Unless the quantity names an element, that atom can be of another element from one member to the next, as the one that binds comes first. Outside metals each face has its own zero, its vacuum level, so a change of binding energy between faces includes that of their potentials, and spectra wouldn't show it as it stands. Members can differ in their site and coverage, and their own records have the known errors."], "members": [{"member": "bare Ru(0001)", "note": "3d5/2 of surface Ru bonded to 9 Ru, and to O of the species", "r²SCAN": -0.17, "RPBE": -0.18, "PBEsol": -0.14}, {"member": "Ru(0001), with a quarter layer of O in hcp hollows (2×2)", "note": "3d5/2 of surface Ru bonded to 9 Ru, and to O of the species", "r²SCAN": -0.29, "RPBE": -0.27, "PBEsol": -0.24}], "agreement": {"margin": 0.1, "all methods": {"on_each_member's_sign": {"agree": 2, "disagree": 0}, "on_each_pair's_order": {"agree": 0, "disagree": 0, "too_close_to_tell": 1}}, "RPBE against r²SCAN": {"on_each_member's_sign": {"agree": 2, "disagree": 0}, "on_each_pair's_order": {"agree": 0, "disagree": 0, "too_close_to_tell": 1}, "mean_difference": 0.005, "mean_absolute_difference_as_percent_of_the_mean_size": 6.5, "mean_absolute_difference_in_changes_between_members_as_percent_of_their_mean_size": 25.0}, "PBEsol against r²SCAN": {"on_each_member's_sign": {"agree": 2, "disagree": 0}, "on_each_pair's_order": {"agree": 0, "disagree": 0, "too_close_to_tell": 1}, "mean_difference": 0.04, "mean_absolute_difference_as_percent_of_the_mean_size": 17.4, "mean_absolute_difference_in_changes_between_members_as_percent_of_their_mean_size": 16.7}}}]}